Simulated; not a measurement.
{"formula": "YScS", "space_group": "P3m1", "property": "plasma frequency and Fermi velocity", "method": {"name": "r²SCAN", "program": "The DFT code and BoltzTraP2 26.3.1", "known_error": "In our tests on 28 metals, its plasma frequencies missed the measured ones by 13% in the median and were mostly too high, most of all in the magnets Fe and FeSn, at 1.7 and 2.6 times the measured."}, "notes": ["BoltzTraP2 interpolated the bands from 182 irreducible k-points. The sums over the Fermi surface are at 300 K, without spin–orbit coupling. The plasma frequency is Drude's, unscreened. All electrons are taken to have one mean free path λ, which isn't calculated. Correlations that make electrons heavier are left out.", "These are the figures of the magnetic order that is given, and can change much with that order.", "The remaining notes are on the crystal's structure and ground state.", "r²SCAN can give a metal moments that are too large, or that the real one lacks, and can choose the wrong order."], "values": {"plasma_frequency_eV": 1.76, "rms_fermi_velocity_1e5_m_per_s": 2.29, "resistivity_times_mean_free_path_1e-16_ohm_m2": 37.7, "lowest_plasma_frequency_eV": 1.1, "highest_plasma_frequency_eV": 2.01, "resistivity_times_mean_free_path_along_best_axis_1e-16_ohm_m2": 28.9, "resistivity_times_mean_free_path_along_worst_axis_1e-16_ohm_m2": 97.2}, "structure": {"cell": {"a": 3.663, "c": 6.042}, "sites": [["Y", "1a", 0, 0, 0], ["Sc", "1b", "1/3", "2/3", 0.4606], ["S", "1c", "2/3", "1/3", 0.7097]], "relaxed_in": "r²SCAN", "starting_structure": "a calculated one from the Alexandria database"}, "ground_state": {"method": "r²SCAN", "program": "dft", "energy_above_hull_meV_per_atom": 79, "magnetic_order": "antiferromagnetic"}, "notes_on_the_results": {"notes": ["The plasma frequency is 2.01 eV in the ab plane and 1.10 along c, with a root mean square of 1.76. On their own k-mesh, these sums have 0.53 states per eV and atom at the Fermi level.", "The resistivity times λ is 28.9 × 10⁻¹⁶ Ω m² in the ab plane and 97.2 along c, with a harmonic mean of 37.7."]}, "run_times": {"this_property": ["r²SCAN single point with band energies, 3 runs (6 atoms, 1,800 k-points, spin-polarised): from 19 s (bands at 77 k-points) to 47 s (bands at 182 k-points) on 16 vCPUs, summing to 91 s.", "BoltzTraP2, band interpolation and Boltzmann transport, 2 runs (6 atoms, 8 bands): 4 s (77 irreducible k-points) and 5 s (182 irreducible k-points) on 4 vCPUs (AMD EPYC).", "Together these used 25 vCPU-minutes."]}}